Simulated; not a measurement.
{"film": "amorphous In–Zn oxide (In:Zn = 2:1)", "defect": "one added H", "series": "Added H atoms in amorphous In–Zn oxide (In:Zn = 2:1), from site to site", "method": "Plane-wave PAW DFT in our DFT code, at the one k-point (¼, ¼, ¼) and at the film's own fixed lattice. r²SCAN found the structures, with the middle of a smooth cutoff at 330 eV in the searches and then at 540 eV. HSE06, DD-PBE0 and HISS are single points at those structures, at 510 eV. DD-PBE0 has 1/ε∞ = 0.246 of exact exchange, by the film's calculated ε∞, and HISS is a double range-separated hybrid. An even number of electrons was relaxed without spin, and then tested for a lower magnetic state in r²SCAN, but in the hybrids only at saddles with a narrow gap. \"HSE06, relaxed\" is no single point, but has each structure converged again in HSE06. At each charge DFT relaxed starting structures about the site, and for a full shell that stayed there a learned potential proposed more. The lowest form at the site was taken, which needn't be the lowest in the cell. Where hops were searched, it then settled, step by step, into any lower minimum that it reaches with its electrons kept, either over less than 0.2 eV or, if that minimum is no hop away, by a way no higher than its lowest hop. Values are for the settled form unless they say otherwise. H was searched throughout one sphere, of radius 3.5 Å about an O, so its forms lie at different places. At +1 it's a hydroxyl. At −1 it was searched as H⁻ on metal, and separately as a hydroxyl beside two electrons that metals trap within 4.2 Å of the H, and a level takes the lower of those in each method unless it says otherwise. That second search mostly began by drawing two metals together as the O between them made way. It had no learned potential, hops or settling, so how fast its form arises is unknown, and charge 0 wasn't started from it. A formation energy has the Fermi level at the conduction edge, counts O from ½O₂ and H from ½H₂ at rest, and has Kumagai and Oba's correction for a charge's images. A level (q/q′) is the Fermi level at which those charges tie. Levels are counted from the same method's conduction edge in the perfect cell, with its atoms at rest, so a negative one is in the gap and a positive one in the band. That edge is at Γ, from a 2×2×2 mesh. Electrons that spread over more than a quarter of the atoms are the band's, and give no value. Atoms' shares and charges, lengths and harmonic wavenumbers are r²SCAN's. A free energy adds the ideal gas and three modes for each atom that comes or goes, and no other change in the film's vibrations or edges. To see whether the glass itself had relaxed, each full shell's form was undone, with any missing O put back in the best of up to 25 holes. A form one hop away wasn't, and may include such a gain. It's the end of one of the lowest few hops, and others may end lower. In, Ga and Zn count as bonded to O within 2.65, 2.35 and 2.5 Å, and to H within 2.45, 2.2 and 2.25. A bond to O is broken or made if it passes that by 0.15 Å on both sides. Coordinates are in Å from the O, the vacant site, the H or the middle of two H.", "film's_making": "The film is modelled by 8 cubic, periodic and stoichiometric cells of 168 atoms, with no surface and no hydrogen of their own. A learned potential cooled each from a melt, at 30 K/ps from 1,900 to 700 K, at no pressure. Most compositions were cooled more slowly, but those like this one then tend to crystallise. r²SCAN relaxed the cells to zero pressure, though a cube keeps a shear stress of about 1 GPa, and aged them: it put a vacancy (neutral, and +2) or a proton at each O, or a hydride beside each metal atom, relaxed, undid that and relaxed again, and kept any form that was over 0.04 eV lower with no O–O or metal–metal bond. A wider search can still find lower ones. A sputtered or ALD film isn't made so, and its structure may differ.", "known_errors": "At 34 sites r²SCAN's search was repeated with twice the effort and another seed. Of their 60 forms, 49 kept their energy within 0.05 eV. Seven came out lower, by up to 0.4 eV (about 30% of r²SCAN's gap), and four higher, by up to 0.75. Forms in five compositions were relaxed again in cells eight times as large, in r²SCAN at the lower cutoff and with no new search. Some bare vacancies then gave their electrons to the band, and fell by 0.4 to 1.5 eV (30% of r²SCAN's gap or more), so the small cell can hold forms that a film wouldn't. They were all three neutral ones whose filled level lay within 0.3 eV of the conduction edge, three of 13 from there to 0.7, and seven of nine at +1 within 0.6, but none of 13 deeper forms. With electrons kept at the defect, 39 levels moved by 0.05 eV (root mean square; 4% of that gap), and 81 formation energies by 0.06, but 20 others, in which more than five atoms move over 0.5 Å, by 0.18 (15%). At the same structures, 16 r²SCAN levels differed in VASP by 0.04 eV, and 40 formation energies by 0.07 (root mean squares; 3 and 5% of the gap). From each method's conduction edge, 29 levels lay on average 0.57 eV higher in r²SCAN than in the RPA with G₀W₀'s edge, and 0.40 higher in HSE06 (19 and 14% of G₀W₀'s gap). DD-PBE0's and HISS's differed from the RPA's by 2 and 5% of it (root mean squares), though their gaps are 17% wider. Those tests were made before the hydroxyl was searched at −1. With about twice the starts its energy stayed within 0.05 eV at 17 of 24 sites, fell at six, by up to 0.3 eV (about 25% of r²SCAN's gap), and rose at one, by 0.4. A site then also starts from the whole cell's other minima, which lowered about one in eight, by a median of 0.3 eV and up to 1.2. Others may be missed by as much. In cells eight times as large, 20 forms with two electrons trapped beside one H were relaxed again too. Five of the nine whose filled level lay over r²SCAN's conduction edge or within 0.3 eV of it gave them to the band, but none of 11 deeper ones. With their electrons kept, their levels moved by 0.05 eV (root mean square; 3% of r²SCAN's gap). With the hydroxyl, 13 r²SCAN levels differed in VASP by 0.02 eV (2% of the gap), and 11 lay on average 0.57 eV over the RPA's, HSE06's 0.36 over, DD-PBE0's 0.04 under and HISS's 0.06 over (19, 12, 1 and 2% of G₀W₀'s gap). The correction for images puts its whole charge at the H, which by a model of two point charges lowers its level by about 0.02 eV.", "lab_check": "We found no measured thermodynamic level or formation energy of this defect in an amorphous film, so those and their trends with composition are unchecked. r²SCAN and HSE06 make H a shallow donor in crystalline ZnO, In₂O₃ and β-Ga₂O₃, as H or muonium is observed to be, while DD-PBE0 and HISS put its (+1/−1) level 0.3 eV under β-Ga₂O₃'s conduction edge. In dense amorphous InGaZnO₄ each method makes the lowest H⁺ stabler than the lowest H⁻ up to the conduction edge, in all eight cells, and in HSE06 no neutral atom was stable at any of 58 sites, as measured carriers and muons imply. A hydroxyl beside two trapped electrons, which was searched after that check, is stabler than the cell's lowest H⁺ at the edge in one of them in DD-PBE0 and HISS, and in none in r²SCAN or HSE06. With no bar set, H⁻'s filled level there (at the 50 or so sites where it stood out from the valence band) was on average 27% shallower in HSE06 than a measured state that grows with H but may be OH's, and 3 to 6% deeper in HISS and DD-PBE0. Five of hydrogen's harmonic wavenumbers in crystalline ZnO and In₂O₃ were 5.3% from measured ones in r²SCAN (root mean square, with the stretches' anharmonicity taken out), which just misses our bar of 5%. HSE06's gap of amorphous InGaZnO₄ is 21% under measured ones, and DD-PBE0's and HISS's are 8 to 9% over.", "cell": {"atoms": "In48 Zn24 O96", "side_Å": 13.02, "film's_density_g/cm³": 6.48}, "site": "cell 4, site 95, an O that was chosen at random, apart from its cell's others", "cell's_gap_eV": {"r²SCAN": 0.88, "HSE06": 1.9, "DD-PBE0": 2.55, "HISS": 2.79, "HSE06, relaxed": 1.97}, "calculated_static_permittivity_in_the_correction": 14.2, "charges": [{"charge": "+1", "starting_structures": "54, of which 10 went to another place or bonding", "hydrogen_is": "a hydroxyl", "hydrogen": [{"nearest_O_Å": 0.97, "next_O_Å": 2.41, "between_those_O_Å": 2.9, "nearest_O's_metals": "In at 2.21 Å (6 O), In at 2.30 Å (5 O), In at 2.37 Å (6 O)", "Bader_charge_e": 0.58}], "from_the_chosen_site_Å": 2.59, "film's_change": {"furthest_move": "O by 1.42 Å", "move_over_0.5_Å": "2 O and 2 Zn", "bonds_broken": "1 In–O and 3 Zn–O", "bonds_made": "1 In–O and 1 Zn–O"}, "atoms_within_3.5_Å_xyz": "H 0.00 0.00 0.00; O -0.07 -0.94 0.23; O -1.09 1.38 1.65; In -0.73 -0.51 2.39; In -0.83 -1.81 -1.66; O 2.70 -0.11 -0.28; In 1.96 -1.71 1.18; O -1.83 0.26 -2.25; O 1.59 0.90 2.49; O 0.95 2.41 -2.05; O 1.19 -2.24 -2.15; In 2.43 0.93 -2.12; In 0.55 2.70 2.13", "H's_wavenumbers_cm⁻¹": [3690, 946, 582], "formation_energy_eV": {"r²SCAN": -1.51, "HSE06": -1.37, "DD-PBE0": -1.09, "HISS": -1.11, "HSE06, relaxed": -1.31}, "of_which_the_images'_correction_in_r²SCAN_eV": 0.09, "to_add_for_a_free_energy_eV": {"for its H, against 0.05 bar of H₂": {"100 °C": 0.44}}}, {"charge": "0", "searched_without": "any start from the hydroxyl beside trapped electrons, which with one electron may be a form too, and the lowest", "starting_structures": "2, of which 1 trapped their charge elsewhere in the film and 1 gave electrons to the conduction band", "no_form": "r²SCAN found none here, and the hybrids weren't tried."}, {"charge": "−1", "searched_as": "H⁻ on metal", "starting_structures": "45, of which 3 went to another place or bonding and 16 gave electrons to the conduction band", "hydrogen_is": "H on metal", "hydrogen": [{"nearest_O_Å": 2.564, "its_metals": "In at 1.82 Å (5 O), In at 1.87 Å (5 O)", "Bader_charge_e": -0.44}], "from_the_chosen_site_Å": 3.17, "film's_change": {"furthest_move": "O by 1.85 Å", "move_over_0.5_Å": "1 O and 1 In", "bonds_broken": "1 In–O", "bonds_made": "3 In–O"}, "atoms_within_3.5_Å_xyz": "H 0.00 0.00 0.00; In 0.92 0.06 -1.57; In 0.00 0.45 1.82; O -2.17 0.08 1.36; Zn -0.75 -2.48 -0.52; O 1.02 -2.09 -1.41; O -0.98 0.11 -2.78; O 1.69 1.98 -1.40; O 1.86 1.60 1.67; O 1.38 -0.98 2.59; O -1.09 -2.46 1.63; In -2.46 1.94 0.45; O -0.94 2.44 1.95; O -2.55 -1.85 -1.02; O -1.77 2.57 -1.44; Zn 0.14 3.14 -1.50", "H's_wavenumbers_cm⁻¹": [1763, 722, 472], "formation_energy_eV": {"r²SCAN": 1.8, "HSE06": 1.75, "DD-PBE0": 1.45, "HISS": 1.41, "HSE06, relaxed": 1.73}, "of_which_the_images'_correction_in_r²SCAN_eV": 0.09, "a_lower_form_one_hop_away": {"hop": "from H on metal to a hydroxyl", "barrier_in_r²SCAN_eV": 0.58, "formation_energy_eV": {"r²SCAN": 0.88, "HSE06": 0.79, "DD-PBE0": 0.51, "HISS": 0.63, "HSE06, relaxed": 0.73}}, "to_add_for_a_free_energy_eV": {"for its H, against 0.05 bar of H₂": {"100 °C": 0.29}}}, {"charge": "−1", "searched_as": "a hydroxyl beside two trapped electrons", "starting_structures": "96, of which 70 gave electrons to the conduction band, 9 went to another place or bonding and 4 trapped their charge elsewhere in the film", "hydrogen_is": "a hydroxyl", "hydrogen": [{"nearest_O_Å": 0.978, "next_O_Å": 2.09, "between_those_O_Å": 2.76, "nearest_O's_metals": "In at 2.19 Å (5 O), In at 2.28 Å (6 O), In at 2.32 Å (5 O)", "Bader_charge_e": 0.59}], "trapped_electrons": {"of_the_highest_filled_level": "In with 4 O has 19% (and gains 0.62 e), In with 5 O has 13% (and gains 0.36 e)", "closest_of_those_metals": "In–In at 2.94 Å, against 3.45 in the perfect film"}, "from_the_chosen_site_Å": 1.42, "film's_change": {"furthest_move": "O by 1.87 Å", "move_over_0.5_Å": "1 O, 1 Zn and 1 In", "bonds_broken": "1 In–O and 1 Zn–O", "bonds_made": "1 In–O and 1 Zn–O"}, "atoms_within_3.5_Å_xyz": "H 0.00 0.00 0.00; O -0.29 0.37 0.86; O 0.81 -1.91 -0.24; In 0.17 -1.57 1.77; In -1.86 1.93 0.16; In 1.32 1.83 1.52; O 2.37 0.03 1.87; O -0.96 -0.66 -2.80; O 0.06 3.04 0.32; O -2.94 -0.97 0.45; In 0.06 -2.63 -2.07; In -1.30 1.54 -2.70", "H's_wavenumbers_cm⁻¹": [3540, 956, 784], "trapped_electrons'_Kohn–Sham_level_eV": {"r²SCAN": 0.04, "HSE06": -0.42, "DD-PBE0": -1.03, "HISS": -0.86, "HSE06, relaxed": -0.62}, "formation_energy_eV": {"r²SCAN": 1.03, "HSE06": 0.97, "DD-PBE0": 0.68, "HISS": 0.84, "HSE06, relaxed": 0.92}, "of_which_the_images'_correction_in_r²SCAN_eV": 0.07, "to_add_for_a_free_energy_eV": {"for its H, against 0.05 bar of H₂": {"100 °C": 0.44}}, "relaxed_at_+1,_in_r²SCAN_at_the_lower_cutoff": {"over_the_form_given_at_+1_eV": 0.27, "film's_furthest_atom_from_its_first_place_Å": 0.44}}], "level_(+1/−1)_from_the_conduction_edge_eV": {"r²SCAN": 1.27, "HSE06": 1.17, "DD-PBE0": 0.88, "HISS": 0.98, "HSE06, relaxed": 1.11}, "that_level_with_each_form_at_−1_eV": {"searched as H⁻ on metal": {"r²SCAN": 1.65, "HSE06": 1.56, "DD-PBE0": 1.27, "HISS": 1.26, "HSE06, relaxed": 1.52}, "searched as a hydroxyl beside two trapped electrons": {"r²SCAN": 1.27, "HSE06": 1.17, "DD-PBE0": 0.88, "HISS": 0.98, "HSE06, relaxed": 1.11}}, "that_level_with_the_lower_forms_one_hop_away_eV": {"r²SCAN": 1.2, "HSE06": 1.08, "DD-PBE0": 0.8, "HISS": 0.87, "HSE06, relaxed": 1.02}, "stable_charge_at_the_conduction_edge,_before_any_hop": {"r²SCAN": "+1", "HSE06": "+1", "DD-PBE0": "+1", "HISS": "+1", "HSE06, relaxed": "+1"}, "those_methods_agree_on_it": true, "notes": ["In the second form at −1, in r²SCAN, the highest filled level lies over the conduction edge or within 0.3 eV of it, so in a larger cell the band may take its electrons."], "note_on_the_runs": "A run of rough relaxations has up to four, with the time of all and the steps of the longest.", "run_times": ["rough r²SCAN relaxations of a search, in our DFT code, 55 runs (168 to 169 atoms): 55 to 1,403 s each on 4 vCPUs (AMD EPYC, Intel Xeon).", "relaxations with a learned potential, and not DFT, 2 runs (169 atoms): 7 to 8 s each on one shared H100.", "rough r²SCAN relaxations of a search, in our DFT code, 4 runs (168 to 169 atoms): 52 to 339 s each on 8 vCPUs (AMD EPYC, Intel Xeon).", "r²SCAN relaxation and single point, in our DFT code, 6 runs (168 to 169 atoms): 150 to 476 s each on 8 vCPUs (AMD EPYC, Intel Xeon).", "single points in HSE06, DD-PBE0, HISS, with the search for lower states, in our DFT code, 3 runs (168 to 169 atoms): 39 to 46 s each on one H200.", "HSE06 relaxation and single point, in our DFT code, 3 runs (168 to 169 atoms): 20 to 26 s each on one H200.", "r²SCAN force constants by finite differences, in our DFT code, 3 runs (169 atoms): 267 to 421 s each on 8 vCPUs (AMD EPYC).", "the molecule H₂ in each method, in our DFT code (2 atoms): 141 s on 8 vCPUs (AMD EPYC).", "single points in HSE06, DD-PBE0, HISS, with the search for lower states, in our DFT code (169 atoms): 57 s on one H100.", "HSE06 relaxation and single point, in our DFT code (169 atoms): 28 s on one H100.", "single points in r²SCAN, HSE06, DD-PBE0, HISS, with the search for lower states, in our DFT code (168 atoms): 123 s on one H200.", "single points in HSE06, with the search for lower states, in our DFT code (168 atoms): 38 s on one H200."]}